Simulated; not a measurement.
{"formula": "MgAl2Se4", "space_group": "I-4", "property": "Raman spectrum", "method": {"name": "harmonic modes at Γ, from force constants by displacements in r²SCAN+rVV10, and Born charges and Raman tensors by perturbation theory in r²SCAN, with Placzek's formula for a powder's areas at 532 nm and 300 K, off resonance", "program": "The DFT code, with our own scripts for the modes, their symmetries and their areas", "known_error": "In our tests on 40 insulators, half of 110 measured Raman lines were met within 1.4%, and nine in ten within 7%; the line of largest area was the one that is measured strongest in 8 of 10 crystals (whose spectra we took from memory), and no efficiency was set against a measured one."}, "notes": ["Strongest means of largest area. Widths aren't calculated, and a narrow line may stand taller.", "Only a few kinds of bond are examined in naming a mode's motion, so it may also stretch others.", "Stability away from Γ wasn't calculated.", "The remaining notes are on the crystal's structure and ground state.", "The gap in r²SCAN+rVV10 is typically 20 to 30% too narrow, by our tests."], "structure": {"cell": {"a": 5.733, "c": 10.701}, "sites": [["Mg", "2a", 0, 0, 0], ["Al", "2b", 0, 0, 0.5], ["Al", "2c", 0, 0.5, 0.25], ["Se", "8g", 0.2341, 0.2389, 0.6343]], "relaxed_in": "r²SCAN+rVV10", "starting_structure": "a calculated one from the Alexandria database"}, "values": {"lines_allowed_by_symmetry": 13, "strongest_line_cm-1": 132, "strongest_line_percent_of_area": 67, "strongest_line_efficiency_1e-9_per_cm_per_sr": 960, "total_efficiency_1e-9_per_cm_per_sr": 1400, "lines": [{"frequency_cm-1": 85, "symmetry": "E", "area_percent_of_strongest": 18, "kinetic_energy_and_motion": "Se 87%"}, {"frequency_cm-1": 118, "symmetry": "B", "area_percent_of_strongest": 4, "kinetic_energy_and_motion": "Se 68%, Mg 19%"}, {"frequency_cm-1": 130, "symmetry": "E", "area_percent_of_strongest": 7, "kinetic_energy_and_motion": "Se 79%, Al 18%"}, {"frequency_cm-1": 132, "symmetry": "A", "area_percent_of_strongest": 100, "kinetic_energy_and_motion": "Se 100%"}, {"frequency_cm-1": 133, "symmetry": "B", "area_percent_of_strongest": 5, "kinetic_energy_and_motion": "Se 87%"}, {"frequency_cm-1": 181, "symmetry": "A", "area_percent_of_strongest": 11, "kinetic_energy_and_motion": "Se 100%"}, {"frequency_cm-1": 213, "symmetry": "A", "area_percent_of_strongest": "<1", "kinetic_energy_and_motion": "Se 100%"}, {"frequency_cm-1": 277, "symmetry": "E", "area_percent_of_strongest": 1, "kinetic_energy_and_motion": "Mg 80%, Se 20%"}, {"frequency_cm-1": 279, "symmetry": "B", "area_percent_of_strongest": "<1", "kinetic_energy_and_motion": "Mg 65%, Se 31%"}, {"frequency_cm-1": 319, "symmetry": "B", "area_percent_of_strongest": "<1", "kinetic_energy_and_motion": "Al 72%, Se 26%; stretches Al–Se"}, {"frequency_cm-1": 339, "symmetry": "E", "area_percent_of_strongest": "<1", "kinetic_energy_and_motion": "Al 78%, Se 21%; stretches Al–Se"}, {"frequency_cm-1": 376, "symmetry": "E", "area_percent_of_strongest": "<1", "kinetic_energy_and_motion": "Al 86%; stretches Al–Se"}, {"frequency_cm-1": 380, "symmetry": "B", "area_percent_of_strongest": "<1", "kinetic_energy_and_motion": "Al 86%; stretches Al–Se"}], "optical_modes_by_where_symmetry_allows_them": {"Raman": "3A", "Raman and infrared": "5B + 5E"}, "mean_electronic_permittivity": 4.99}, "ground_state": {"method": "r²SCAN+rVV10", "program": "dft", "energy_above_hull_meV_per_atom": 0, "magnetic_order": "none"}, "notes_on_the_results": {"notes": ["In the vibration at 132 cm⁻¹, with the largest move of an atom taken as 0.1 Å, the first-order changes of length include +0.02 to +0.03 Å for Al–Se (2.39 to 2.40 Å long) and +0.05 Å for Mg–Se (2.57 Å long).", "Polar modes are given at their transverse frequencies, with only the Raman area that is scattered within about 15 cm⁻¹ of those. Their longitudinal and oblique waves scatter at other frequencies, up to 408 cm⁻¹, and are left out of the lines, the total and the shares."]}, "run_times": {"this_property": ["r²SCAN+rVV10 finite-difference Γ-point phonons with their ground state (7 atoms, 4×4×4 k-mesh): 68 s on 16 vCPUs (Intel Xeon).", "r²SCAN DFPT permittivity and Born charges with their ground state (7 atoms, 4×4×4 k-mesh, further k-points of its own for the field's response): 45 s on 4 vCPUs (Intel Xeon).", "r²SCAN DFPT Raman tensors and χ⁽²⁾ with their ground state (7 atoms, 3×3×3 k-mesh, 6×6×6 k-mesh for the density and further k-points of its own for the field's response): 63 s on 16 vCPUs (AMD EPYC).", "Together these used 38 vCPU-minutes."]}}